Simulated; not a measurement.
{"formula": "ZrIr", "space_group": "Pm-3m", "property": "cell", "units": {"volume": "Å³ per atom", "a": "Å"}, "notes": ["A calculated cell leaves out zero-point and thermal expansion, unless its method names them.", "The starting structure is a calculated one from the Materials Project, with 2 atoms in the primitive cell.", "Each ground state has the lowest of a few collinear magnetic orders, which needn't be the real crystal's.", "A method without structure_from relaxed the crystal itself. Its time sums all of its runs on this crystal, with any search of magnetic orders. A method with structure_from starts from that ground state, whose runs its time leaves out, and so does one with relaxed_again_from, which then relaxes the crystal by its own method. Runs on elements and free atoms, which many crystals share, are mostly left out too. Machines differ, so like runs' times can differ severalfold. K-points are counted before symmetry."], "calculated": {"learned potentials": [{"method": "MACE-MPA-0 (a learned potential that was trained on PBE), at its own relaxed structure and not DFT's", "program": "UPET 0.3.1; MACE 0.3.16; ASE 3.30", "calculation": "a look by learned potentials", "values": {"volume": 18.3}, "vCPU_hours": 0.46, "longest_run": "The learned potentials MACE-MPA-0, PET-MAD, PET-OMat and PET-OMATPES, relaxation in each (70 atoms): 63 s on 4 vCPUs (AMD EPYC)", "time_is_shared_with": ["PET-MAD", "PET-OMATPES", "PET-OMat"]}, {"method": "PET-MAD (a learned potential that was trained on r²SCAN), at its own relaxed structure and not DFT's", "program": "UPET 0.3.1; MACE 0.3.16; ASE 3.30", "calculation": "a look by learned potentials", "values": {"volume": 18.04}, "vCPU_hours": 0.46, "longest_run": "The learned potentials MACE-MPA-0, PET-MAD, PET-OMat and PET-OMATPES, relaxation in each (70 atoms): 63 s on 4 vCPUs (AMD EPYC)", "time_is_shared_with": ["PET-OMATPES", "PET-OMat", "MACE-MPA-0"]}, {"method": "PET-OMat (a learned potential that was trained on PBE), at its own relaxed structure and not DFT's", "program": "UPET 0.3.1; MACE 0.3.16; ASE 3.30", "calculation": "a look by learned potentials", "values": {"volume": 18.06}, "vCPU_hours": 0.46, "longest_run": "The learned potentials MACE-MPA-0, PET-MAD, PET-OMat and PET-OMATPES, relaxation in each (70 atoms): 63 s on 4 vCPUs (AMD EPYC)", "time_is_shared_with": ["PET-MAD", "PET-OMATPES", "MACE-MPA-0"]}, {"method": "PET-OMATPES (a learned potential that was trained on r²SCAN), at its own relaxed structure and not DFT's", "program": "UPET 0.3.1; MACE 0.3.16; ASE 3.30", "calculation": "a look by learned potentials", "values": {"volume": 17.9}, "vCPU_hours": 0.46, "longest_run": "The learned potentials MACE-MPA-0, PET-MAD, PET-OMat and PET-OMATPES, relaxation in each (70 atoms): 63 s on 4 vCPUs (AMD EPYC)", "time_is_shared_with": ["PET-MAD", "PET-OMat", "MACE-MPA-0"]}], "the local density approximation": [{"method": "LDA", "program": "our DFT code", "values": {"volume": 17.11, "a": 3.246}, "magnetic_order": "none", "vCPU_hours": 0.17, "longest_run": "Our DFT code, LDA relaxation (2 atoms, 6,912 k-points, 5 steps): 15 s on 4 vCPUs (AMD EPYC)"}], "GGAs": [{"method": "AM05", "program": "VASP 6.6.1", "values": {"volume": 17.38, "a": 3.263}, "magnetic_order": "none"}, {"method": "BLYP", "program": "our DFT code", "values": {"volume": 18.84, "a": 3.353}, "magnetic_order": "none", "vCPU_hours": 0.16, "longest_run": "Our DFT code, BLYP relaxation (2 atoms, 5,488 k-points, 5 steps): 14 s on 4 vCPUs (AMD EPYC)"}, {"method": "PBE", "program": "VASP 6.6.1", "values": {"volume": 18.06, "a": 3.305}, "magnetic_order": "none"}, {"method": "PBE", "program": "our DFT code", "values": {"volume": 18.06, "a": 3.306}, "magnetic_order": "none", "vCPU_hours": 0.17, "longest_run": "Our DFT code, PBE relaxation (2 atoms, 5,488 k-points, 5 steps): 15 s on 4 vCPUs (AMD EPYC)"}, {"method": "PBEsol", "program": "our DFT code", "values": {"volume": 17.45, "a": 3.268}, "magnetic_order": "none", "vCPU_hours": 0.15, "longest_run": "Our DFT code, PBEsol single point (4 atoms, 1,024 k-points, spin-polarised, light settings): 14 s on 4 vCPUs (AMD EPYC)"}, {"method": "PBEsol", "program": "VASP 6.6.1", "values": {"volume": 17.45, "a": 3.268}, "magnetic_order": "none"}, {"method": "revPBE", "program": "our DFT code", "values": {"volume": 18.28, "a": 3.319}, "magnetic_order": "none", "vCPU_hours": 0.16, "longest_run": "Our DFT code, revPBE relaxation (2 atoms, 5,488 k-points, 5 steps): 14 s on 4 vCPUs (AMD EPYC)"}, {"method": "RPBE", "program": "our DFT code", "values": {"volume": 18.36, "a": 3.324}, "magnetic_order": "none", "vCPU_hours": 0.17, "longest_run": "Our DFT code, RPBE relaxation (2 atoms, 5,488 k-points, 5 steps): 16 s on 4 vCPUs (AMD EPYC)"}], "GGAs with dispersion forces": [{"method": "BEEF-vdW", "program": "VASP 6.6.1", "values": {"volume": 18.18, "a": 3.313}, "magnetic_order": "none"}, {"method": "optB86b-vdW", "program": "VASP 6.6.1", "values": {"volume": 17.74, "a": 3.286}, "magnetic_order": "none"}, {"method": "optB88-vdW", "program": "VASP 6.6.1", "values": {"volume": 18.03, "a": 3.304}, "magnetic_order": "none"}, {"method": "PBE+D3", "program": "our DFT code", "values": {"volume": 17.52, "a": 3.272}, "magnetic_order": "none", "vCPU_hours": 0.15, "longest_run": "Our DFT code, PBE+D3 relaxation (2 atoms, 5,488 k-points, 5 steps): 16 s on 4 vCPUs (AMD EPYC)"}, {"method": "rev-vdW-DF2", "program": "VASP 6.6.1", "values": {"volume": 17.78, "a": 3.288}, "magnetic_order": "none"}, {"method": "revPBE+D3", "program": "our DFT code", "values": {"volume": 17.27, "a": 3.256}, "magnetic_order": "none", "vCPU_hours": 0.16, "longest_run": "Our DFT code, revPBE+D3 relaxation (2 atoms, 6,912 k-points, 5 steps): 18 s on 4 vCPUs (AMD EPYC)"}, {"method": "rVV10", "program": "VASP 6.6.1", "values": {"volume": 18.54, "a": 3.334}, "magnetic_order": "none"}, {"method": "vdW-DF-cx", "program": "VASP 6.6.1", "values": {"volume": 17.54, "a": 3.273}, "magnetic_order": "none"}, {"method": "vdW-DF2", "program": "VASP 6.6.1", "values": {"volume": 19.37, "a": 3.384}, "magnetic_order": "none"}, {"method": "vdW-DF3-opt2", "program": "VASP 6.6.1", "values": {"volume": 17.73, "a": 3.285}, "magnetic_order": "none"}], "meta-GGAs": [{"method": "MS2", "program": "VASP 6.6.1", "values": {"volume": 17.59, "a": 3.276}, "magnetic_order": "none"}, {"method": "OFR2", "program": "VASP 6.6.1", "values": {"volume": 17.63, "a": 3.279}, "magnetic_order": "none"}, {"method": "revTPSS", "program": "VASP 6.6.1", "values": {"volume": 17.55, "a": 3.274}, "magnetic_order": "none"}, {"method": "r²SCAN", "program": "our DFT code", "values": {"volume": 17.86, "a": 3.293}, "magnetic_order": "none", "vCPU_hours": 0.23, "longest_run": "Our DFT code, r²SCAN relaxation (2 atoms, 5,488 k-points, spin-polarised, 5 steps): 27 s on 4 vCPUs (AMD EPYC)"}, {"method": "r²SCAN", "program": "VASP 6.6.1", "values": {"volume": 17.85, "a": 3.293}, "magnetic_order": "none"}, {"method": "r²SCAN", "program": "ABINIT 10.8.3", "values": {"volume": 17.84, "a": 3.292}, "magnetic_order": "none"}, {"method": "r²SCAN+D3", "program": "our DFT code", "values": {"volume": 17.62, "a": 3.279}, "magnetic_order": "none", "vCPU_hours": 0.25, "longest_run": "Our DFT code, r²SCAN+D3 relaxation (2 atoms, 5,488 k-points, spin-polarised, 5 steps): 25 s on 4 vCPUs (AMD EPYC)"}, {"method": "r²SCAN+D4", "program": "our DFT code", "values": {"volume": 17.73, "a": 3.285}, "magnetic_order": "none", "vCPU_hours": 0.24, "longest_run": "Our DFT code, r²SCAN+D4 relaxation (2 atoms, 5,488 k-points, spin-polarised, 5 steps): 27 s on 4 vCPUs (AMD EPYC)"}, {"method": "r²SCAN+rVV10", "program": "our DFT code", "values": {"volume": 17.7, "a": 3.283}, "magnetic_order": "none", "vCPU_hours": 0.45, "longest_run": "Our DFT code, r²SCAN+rVV10 relaxation (2 atoms, 5,488 k-points, spin-polarised, 5 steps): 30 s on 16 vCPUs (Intel Xeon)"}, {"method": "SCAN", "program": "VASP 6.6.1", "values": {"volume": 17.64, "a": 3.28}, "magnetic_order": "none"}], "hybrid functionals": [{"method": "B3LYP", "program": "our DFT code", "values": {"volume": 18.4, "a": 3.326}, "magnetic_order": "ferromagnetic", "vCPU_hours": 3.7, "longest_run": "Our DFT code, B3LYP relaxation (2 atoms, 1,372 k-points, spin-polarised, 5 steps): 6.0 min on 16 vCPUs (Intel Xeon)"}, {"method": "HSE06", "program": "our DFT code", "values": {"volume": 17.76, "a": 3.287}, "magnetic_order": "ferromagnetic", "vCPU_hours": 5.2, "longest_run": "Our DFT code, HSE06 relaxation (2 atoms, 1,372 k-points, spin-polarised, 4 steps): 9.2 min on 16 vCPUs (AMD EPYC)"}, {"method": "HSE06", "program": "VASP 6.6.1", "values": {"volume": 17.67, "a": 3.281}, "magnetic_order": "ferromagnetic, too faint to trust"}, {"method": "HSE06+D3", "program": "our DFT code", "values": {"volume": 17.02, "a": 3.241}, "magnetic_order": "ferromagnetic", "vCPU_hours": 3.4, "longest_run": "Our DFT code, HSE06+D3 relaxation (2 atoms, 1,372 k-points, spin-polarised, 5 steps): 6.0 min on 16 vCPUs (Intel Xeon)"}, {"method": "HSEsol", "program": "our DFT code", "values": {"volume": 17.38, "a": 3.264}, "magnetic_order": "ferromagnetic", "vCPU_hours": 2.6, "longest_run": "Our DFT code, HSEsol relaxation (2 atoms, 1,372 k-points, spin-polarised, 5 steps): 4.2 min on 16 vCPUs (AMD EPYC)"}, {"method": "PBE0", "program": "our DFT code", "values": {"volume": 17.79, "a": 3.289}, "magnetic_order": "ferromagnetic", "vCPU_hours": 3.7, "longest_run": "Our DFT code, PBE0 relaxation (2 atoms, 1,372 k-points, spin-polarised, 4 steps): 6.1 min on 16 vCPUs (AMD EPYC)"}, {"method": "r²SCAN0", "program": "our DFT code", "values": {"volume": 17.89, "a": 3.295}, "magnetic_order": "ferromagnetic", "vCPU_hours": 3.1, "longest_run": "Our DFT code, r²SCAN0 relaxation (2 atoms, 1,372 k-points, spin-polarised, 4 steps): 5.1 min on 16 vCPUs (Intel Xeon)"}, {"method": "r²SCANh", "program": "our DFT code", "values": {"volume": 17.84, "a": 3.292}, "magnetic_order": "ferromagnetic", "vCPU_hours": 4.0, "longest_run": "Our DFT code, r²SCANh single point (2 atoms, 1,372 k-points, spin-polarised): 4.6 min on 16 vCPUs (Intel Xeon)"}]}, "without_a_value": [{"methods": ["LAK in VASP"], "why": "It gave no result. The electrons settled in another state when the bands were calculated."}, {"methods": ["r²SCAN-L in VASP"], "why": "It gave no result. The structure did not settle into a minimum."}]}